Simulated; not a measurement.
{"formula": "CsCu2ICl2", "space_group": "P2_1/m", "property": "Seebeck coefficient against doping and temperature", "of": {"carriers": "electrons"}, "method": {"name": "Boltzmann equation at a constant relaxation time, on r²SCAN's bands with spin–orbit coupling and without rVV10", "program": "The DFT code and BoltzTraP2 26.3.1", "known_error": "In our only tests with gaps over 1 eV in r²SCAN, on three oxides and TiCoSb, whose gaps reach 2.2 eV, it fell short of all 14 measured coefficients, typically by a third."}, "notes": ["BoltzTraP2 interpolated the bands from 97 k-points that symmetry leaves distinct, and misses further points near the edges by about 1 meV.", "Each mass is that of one parabolic band with as many electrons and the same conductivity or Seebeck coefficient.", "The values without an axis are for grains of all orientations side by side. In so low a symmetry the axes are the conductivity's principal ones, which are found anew at each doping and temperature.", "While one sign of carrier conducts, the coefficient depends on how the relaxation time changes with energy, and not on its length. The second set of values has scattering in proportion to the density of states, which in doped crystals missed measurements by more, nearly always falling short, and sometimes had the wrong sign.", "The highest power factor is sought among the dopings of 10¹⁷ to 10²¹ per cm³ that give the coefficient the carriers' own sign, and leave the Fermi level within 0.5 eV of the gap.", "Doping only moves the Fermi level in the static crystal's bands, which is crude at 10²¹ per cm³. Phonon drag and polarons are left out, and whether the crystal can be so doped or so heated isn't calculated.", "The remaining notes are on the crystal's structure and ground state.", "r²SCAN+rVV10 puts Cu's and Ag's filled d levels too high, so such a compound's gap is typically 1 to 2 eV too narrow, and can close."], "caution": "Some of these results are doubtful; see the notes after them.", "structure": {"cell": {"a": 7.481, "b": 5.538, "c": 8.487, "beta": 110.19}, "sites": [["Cs", "2e", 0.1654, 0.25, 0.3586], ["Cu", "4f", 0.3878, 0.5088, 0.8501], ["I", "2e", 0.7015, 0.25, 0.9151], ["Cl", "2e", 0.1226, 0.25, 0.7494], ["Cl", "2e", 0.6393, 0.25, 0.3839]], "relaxed_in": "r²SCAN+rVV10", "starting_structure": "a calculated one from the Materials Project"}, "values": {"net_doping_per_cm3": [1e+18, 1e+19, 1e+20, 1e+21], "seebeck_coefficient_microvolt_per_K": {"300 K": [-384, -195, -60, null], "600 K": [-475, -281, -112, null], "900 K": [-530, -334, -153, null]}, "seebeck_coefficient_with_scattering_by_density_of_states_microvolt_per_K": {"300 K": [-331, -149, -30, null], "600 K": [-419, -226, -64, null], "900 K": [-470, -274, -94, null]}, "seebeck_coefficient_by_axis_microvolt_per_K": {"best conducting": {"300 K": [-384, -196, -61, null], "600 K": [-476, -281, -113, null], "900 K": [-530, -334, -153, null]}, "second": {"300 K": [-384, -196, -61, null], "600 K": [-476, -282, -114, null], "900 K": [-532, -336, -156, null]}, "third": {"300 K": [-383, -194, -59, null], "600 K": [-474, -279, -110, null], "900 K": [-527, -330, -149, null]}}, "conductivity_over_relaxation_time_1e18_per_ohm_m_s": {"300 K": [0.063, 0.62, 5.5, null], "600 K": [0.058, 0.58, 5.2, null], "900 K": [0.052, 0.52, 4.7, null]}, "conductivity_over_relaxation_time_by_axis_1e18_per_ohm_m_s": {"best conducting": {"300 K": [0.072, 0.71, 6.3, null], "600 K": [0.066, 0.66, 5.9, null], "900 K": [0.06, 0.59, 5.3, null]}, "second": {"300 K": [0.062, 0.61, 5.4, null], "600 K": [0.057, 0.56, 5.1, null], "900 K": [0.052, 0.51, 4.6, null]}, "third": {"300 K": [0.056, 0.55, 4.8, null], "600 K": [0.051, 0.51, 4.5, null], "900 K": [0.046, 0.45, 4.0, null]}}, "fermi_level_above_the_conduction_band_bottom_eV": {"300 K": [-0.05, 0.02, 0.17, null], "600 K": [-0.16, -0.03, 0.15, null], "900 K": [-0.29, -0.11, 0.12, null]}, "conductivity_mass_in_electron_masses": {"300 K": [0.44, 0.45, 0.51, null], "600 K": [0.48, 0.49, 0.55, null], "900 K": [0.54, 0.54, 0.6, null]}, "seebeck_mass_in_electron_masses": {"300 K": [0.42, 0.43, 0.44, null], "600 K": [0.43, 0.44, 0.45, null], "900 K": [0.44, 0.44, 0.45, null]}, "highest_power_factor_over_relaxation_time_1e10_W_per_m_K2_s": {"300 K": 2.6, "600 K": 6.8, "900 K": 11}, "doping_at_that_power_factor_per_cm3": {"300 K": 2e+19, "600 K": 6e+19, "900 K": 1e+20}, "seebeck_coefficient_at_that_power_factor_microvolt_per_K": {"300 K": -138, "600 K": -144, "900 K": -156}, "gap_of_these_bands_eV": 2.5}, "ground_state": {"method": "r²SCAN+rVV10", "program": "dft", "energy_above_hull_meV_per_atom": 0, "magnetic_order": "none"}, "notes_on_the_results": {"notes": ["The bands have a gap of 2.50 eV, against a gap of 2.54 eV without spin–orbit coupling.", "Within 0.3 eV of their bottom, the conduction bands have minima at Γ (one valley).", "A null Seebeck coefficient at one doping is where the Fermi level would lie over 0.5 eV beyond the gap, which wasn't calculated."]}, "run_times": {"this_property": ["r²SCAN single point, 2 runs (12 atoms): 10 s (36 k-points) and 19 s (120 k-points) on 4 vCPUs (AMD EPYC).", "r²SCAN single point with band energies (12 atoms, 36 k-points, bands at 75 k-points): 14 s on 16 vCPUs (AMD EPYC).", "r²SCAN single point with band energies (12 atoms, 36 k-points, bands at 5 k-points): 10 s on 4 vCPUs (AMD EPYC).", "r²SCAN+SOC single point with band energies, 3 runs (12 atoms, 36 k-points): from 31 s (bands at 39 k-points) to 65 s (bands at 50 k-points) on 16 vCPUs (Intel Xeon), summing to 2.4 min.", "BoltzTraP2, band interpolation and Boltzmann transport (12 atoms, 16 bands, 97 irreducible k-points): 6 s on 4 vCPUs (AMD EPYC).", "BoltzTraP2, band interpolation and search for valleys (12 atoms, 16 bands, 97 irreducible k-points): 3 s on 4 vCPUs (AMD EPYC).", "Together these used 45 vCPU-minutes."]}}